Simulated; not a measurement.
{"formula": "Na3Y2NpSe6", "space_group": "C2/m", "property": "altermagnetism and spin splitting", "method": {"name": "r²SCAN+rVV10", "program": "dft", "known_error": "Its classing of a given order agreed with a second analysis for all 137 antiferromagnets in our tests, so it is as sure as the calculated order and structure."}, "notes": ["These values belong to the calculated collinear order, which may well not be the real one, and another order would have others.", "The values leave out spin–orbit coupling.", "The remaining notes are on the crystal's structure and ground state.", "A partly filled 5f shell has several states in r²SCAN, and a calculation can end in one that is up to 0.1 eV per atom above the lowest, with another gap and another ranking of the magnetic orders.", "The moments on neptunium are the spins alone, without the orbital moment, which opposes the spin and is usually as large or larger. The real moments on neptunium, and their order, may be quite different, or they may vanish.", "r²SCAN puts the filled 5f levels of neptunium too high and the empty ones too low, so the real gap may be much wider than r²SCAN's.", "With spin–orbit coupling a gap in r²SCAN+rVV10 is usually too narrow, so it needn't be nearer the real one than the gap without.", "r²SCAN+rVV10 can choose the wrong magnetic order, or give one to a crystal that really has none."], "caution": "The crystal's structure or ground state is in some doubt; see the notes after the results.", "values": {"is_altermagnet": false, "largest_spin_moment_within_a_sphere_μB": 3.7}, "structure": {"cell": {"a": 7.203, "b": 12.478, "c": 7.259, "beta": 109.33}, "sites": [["Na", "2a", 0, 0, 0], ["Na", "4g", 0, 0.3344, 0], ["Y", "4h", 0, 0.1668, 0.5], ["Np", "2d", 0, 0.5, 0.5], ["Se", "4i", 0.2382, 0, 0.7349], ["Se", "8j", 0.2483, 0.33, 0.7346]], "relaxed_in": "r²SCAN+rVV10", "starting_structure": "a calculated one from the Alexandria database"}, "ground_state": {"method": "r²SCAN+rVV10", "program": "dft", "energy_above_hull_meV_per_atom": 3, "magnetic_order": "antiferromagnetic"}, "notes_on_the_results": {"notes": ["In the calculated order, spins are opposed in 2/3 of the Np–Np pairs at 7.20 Å and in all at 7.26 Å. The real crystal's pattern can be another.", "It isn't an altermagnet, since a translation takes one spin's atoms to the other's, which makes the two spins' bands the same at every k-point. None of the orders that were searched is one.", "The remaining notes are on the crystal's structure and ground state.", "The ground state's band edges weren't searched for again with spin–orbit coupling, so its gap with that may be too wide."]}}